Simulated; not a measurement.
{"formula": "Mg6ZnFeO8", "space_group": "Cmmm", "property": "altermagnetism and spin splitting", "method": {"name": "r²SCAN+U (U = 2.5 eV on Fe)", "program": "dft", "known_error": "Its classing of a given order agreed with a second analysis for all 137 antiferromagnets in our tests, so it is as sure as the calculated order and structure."}, "notes": ["In the calculated order, spins are opposed in all of the Fe–Fe pairs at 4.23 Å and in none at 5.97 Å. The real crystal's pattern can be another.", "The remaining notes are on the crystal's structure and ground state.", "In our tests on oxides, the gap in r²SCAN with a U missed measured ones by 0.5 eV on average, and was about as often too wide as too narrow.", "r²SCAN+U can choose the wrong magnetic order, or give one to a crystal that really has none.", "With a U, an order of the d orbitals can distort a crystal far more than it really does."], "caution": "The crystal's structure or ground state is in some doubt; see the notes after the results.", "values": {"is_altermagnet": false, "largest_spin_moment_within_a_sphere_μB": 3.42}, "structure": {"cell": {"a": 5.967, "b": 5.992, "c": 8.492}, "sites": [["Mg", "2a", 0, 0, 0], ["Mg", "2d", 0, 0, 0.5], ["Mg", "8m", 0.25, 0.25, 0.2483], ["Zn", "2b", 0.5, 0, 0], ["Fe", "2c", 0.5, 0, 0.5], ["O", "4e", 0.25, 0.25, 0], ["O", "4f", 0.25, 0.25, 0.5], ["O", "4k", 0, 0, 0.2505], ["O", "4l", 0, 0.5, 0.2463]], "relaxed_in": "r²SCAN+U (U = 2.5 eV on Fe)", "starting_structure": "a calculated one from the Materials Project"}, "ground_state": {"method": "r²SCAN+U", "program": "dft", "energy_above_hull_meV_per_atom": 20, "magnetic_order": "antiferromagnetic"}, "notes_on_the_results": {"notes": ["It isn't an altermagnet, since a translation takes one spin's atoms to the other's, which makes the two spins' bands the same at every k-point. None of the orders that were searched is one.", "The remaining notes are on the crystal's structure and ground state.", "The crystal's structure is within 0.1 Å of space group P4/mmm.", "The crystal's relaxation began in space group P4/mmm with 16 atoms in the primitive cell, and didn't keep that symmetry.", "The lowest calculated mixture of competing phases rests on the fitted energy of Fe, with which that metal's compounds are usually off by 0.1 eV for each of its atoms, and seldom by over 0.3. Alloys and other metal-rich compounds of Fe are left out in r²SCAN+U, and one of them might lower the mixture."]}}